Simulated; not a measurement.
{"material": "amorphous Ga₀.₉Hf₀.₁O₁.₅₅ on Ge₇Sn", "family": "amorphous insulators on silicon, germanium and other cubic channels", "design": {"channel": "Ge7Sn", "host": "Ga", "guest": "Hf", "share": 0.1, "nitrogen": 0}, "what": "one periodic stack of amorphous Ga₀.₉Hf₀.₁O₁.₅₅ and Ge₇Sn(001), with two interfaces", "formula": "Ga54Hf6Sn12Ge76O109", "method": "A stack is periodic, with two abrupt interfaces on Ge₇Sn(001), and has no native oxide, interlayer, hydrogen or fixed charge. The insulator has just enough extra anions to take the electrons of the faces' cut bonds. The channel is an unstrained, ordered cell of eight atoms, and not a random alloy. The insulator was melted and quenched between the faces by the learned potential PET-MAD, with every mass set to 25 u, under restraints that keep the channel whole, its back bonds free of anions, the anions apart and the film unpolarised. Then r²SCAN relaxed it for up to about eight steps at one k-point, with the channel's inner planes held, and lined up the two sides by the potentials at their atoms. The insulator's edges are medians over 6 cells of the glass alone, which PET-MAD quenched and r²SCAN relaxed. They are from PBE0 with 1/ε∞ of exact exchange, in one snapshot of PET-MAD's zero-point and 300 K vibrations. The channel's edges are HSE06's at r²SCAN's lattice, with the valence edge raised as spin–orbit coupling raises r²SCAN's. The code is our DFT code, but for the channel's lattice and spin–orbit shift and the glass's ε∞, which are VASP's.", "check_against_measurements": {"summary": "This method failed its check, against internal photoemission from one group on 12 channels and photoemission from seven groups on silicon. Between channels, a change in the insulator's conduction edge over the channel's valence edge was 0.68 eV off (root mean square), where 0.5 was allowed and predicting no change gives 0.70. A change of insulator was 0.69 eV off for electrons, against 0.64, and 0.87 for holes, against 0.92. Without silica, both were about twice as far off as predicting no change. Against internal photoemission, the conduction edges of insulators other than silica lay 0.5 eV too low on silicon, on average, and 0.5 eV too high on germanium. Barriers for holes were 0.7 eV too high on average, and Al₂O₃'s and HfO₂'s on silicon 0.9 to 2.3 eV too high. Nine of the alloy channels weren't compared, SiGe among them. The channel's gap, which the barrier for electrons subtracts, is unchecked, as are the density, the permittivity and the bonds.", "properties": {}}, "caveats": ["The potential feels no long-range field, and it sets where the ions near the interface end up, and so the interface's dipole. Melting eight pairs again in r²SCAN moved their mean barriers by up to 0.7 eV, and the standard errors leave that out.", "A stack has a gap if r²SCAN gives it over 0.3 eV at its one k-point. The others are averaged in, and the mean is unsound if they are the majority.", "By our own rule, a cell is partly crystallised if its cations' strongest Bragg peak is over half a perfect crystal's. Glassy ones have 0.15 to 0.4 of it, and some lie between.", "The hybrid's gaps of these glasses can miss those of real films by about 2 eV either way. Silica's is 9.9 eV against a measured 8.9 (Afanas'ev and Stesmans, 2000)."], "caution": "Some of these results are doubtful; see the notes after them.", "this_stack": {"electron_barrier_ev": 1.068, "hole_barrier_ev": 3.784, "r2scan_gap_at_one_k_point_ev": 0.514}, "mean_of_all_stacks": {"electron_barrier_ev": 0.697, "hole_barrier_ev": 4.155, "percent_with_a_gap": 60.0}, "partly_crystallised": false, "strongest_bragg_peak_of_the_cations": 0.149, "mean_atom_of_the_channel_faces": {"bonds_to_insulator_anions": 2.062, "bonds_to_insulator_cations": 0.0, "bonds_along_the_face": 0.0, "share_with_under_four_bonds": 0.0}, "largest_force_left_ev_angstrom": 0.084, "quench_ps": 14.7, "structure_from_learned_potential": {"lattice_angstrom": [[11.592, 0.0, 0.0], [0.0, 11.592, 0.0], [0.0, 0.0, 32.959]], "sites_fractional": [["Ge", 0.0307, 0.0003, 0.437], ["Ge", 0.1969, 0.2353, 0.4459], ["Ge", 0.9804, 0.5011, 0.4409], ["Ge", 0.2678, 0.7792, 0.4442], ["Ge", 0.4839, 0.9756, 0.444], ["Ge", 0.7755, 0.2978, 0.4531], ["Ge", 0.5394, 0.525, 0.4474], ["Ge", 0.7131, 0.7546, 0.4391], ["Ge", 0.1067, 0.3744, 0.3974], ["Sn", 0.3738, 0.1419, 0.4051], ["Ge", 0.1453, 0.883, 0.3915], ["Sn", 0.3699, 0.6131, 0.4033], ["Ge", 0.639, 0.3873, 0.4003], ["Sn", 0.8623, 0.1249, 0.406], ["Ge", 0.607, 0.8767, 0.3927], ["Sn", 0.8677, 0.6436, 0.3956], ["Ge", 0.9913, 0.246, 0.3537], ["Ge", 0.263, 0.0115, 0.3511], ["Ge", 0.0115, 0.7603, 0.3518], ["Ge", 0.2411, 0.4906, 0.3542], ["Ge", 0.5095, 0.2601, 0.3564], ["Ge", 0.7435, 0.9975, 0.354], ["Ge", 0.4913, 0.7439, 0.3522], ["Ge", 0.7506, 0.5017, 0.3512], ["Ge", 0.125, 0.125, 0.3092], ["Ge", 0.375, 0.375, 0.3092], ["Ge", 0.125, 0.625, 0.3092], ["Ge", 0.375, 0.875, 0.3092], ["Ge", 0.625, 0.125, 0.3092], ["Ge", 0.875, 0.375, 0.3092], ["Ge", 0.625, 0.625, 0.3092], ["Ge", 0.875, 0.875, 0.3092], ["Ge", 0.0041, 0.9959, 0.2667], ["Ge", 0.2459, 0.2541, 0.2667], ["Ge", 0.0041, 0.4959, 0.2667], ["Ge", 0.2459, 0.7541, 0.2667], ["Ge", 0.5041, 0.9959, 0.2667], ["Ge", 0.7459, 0.2541, 0.2667], ["Ge", 0.5041, 0.4959, 0.2667], ["Ge", 0.7459, 0.7541, 0.2667], ["Ge", 0.125, 0.375, 0.2213], ["Sn", 0.375, 0.125, 0.2213], ["Ge", 0.125, 0.875, 0.2213], ["Sn", 0.375, 0.625, 0.2213], ["Ge", 0.625, 0.375, 0.2213], ["Sn", 0.875, 0.125, 0.2213], ["Ge", 0.625, 0.875, 0.2213], ["Sn", 0.875, 0.625, 0.2213], ["Ge", 0.0041, 0.2541, 0.1759], ["Ge", 0.2459, 0.9959, 0.1759], ["Ge", 0.0041, 0.7541, 0.1759], ["Ge", 0.2459, 0.4959, 0.1759], ["Ge", 0.5041, 0.2541, 0.1759], ["Ge", 0.7459, 0.9959, 0.1759], ["Ge", 0.5041, 0.7541, 0.1759], ["Ge", 0.7459, 0.4959, 0.1759], ["Ge", 0.125, 0.125, 0.1333], ["Ge", 0.375, 0.375, 0.1333], ["Ge", 0.125, 0.625, 0.1333], ["Ge", 0.375, 0.875, 0.1333], ["Ge", 0.625, 0.125, 0.1333], ["Ge", 0.875, 0.375, 0.1333], ["Ge", 0.625, 0.625, 0.1333], ["Ge", 0.875, 0.875, 0.1333], ["Ge", 0.0158, 0.9855, 0.0872], ["Ge", 0.2398, 0.2604, 0.0939], ["Ge", 0.9908, 0.5118, 0.0917], ["Ge", 0.2568, 0.75, 0.0876], ["Ge", 0.5038, 0.9924, 0.0896], ["Ge", 0.7471, 0.2568, 0.0892], ["Ge", 0.5103, 0.4917, 0.0885], ["Ge", 0.7482, 0.7558, 0.0866], ["Ge", 0.1194, 0.3894, 0.0543], ["Sn", 0.3788, 0.143, 0.0503], ["Ge", 0.1518, 0.8712, 0.0369], ["Sn", 0.393, 0.6229, 0.0401], ["Ge", 0.6447, 0.3918, 0.0392], ["Sn", 0.8777, 0.119, 0.047], ["Ge", 0.6167, 0.8659, 0.0409], ["Sn", 0.8907, 0.6442, 0.0359], ["Ge", 0.981, 0.2896, 0.0109], ["Ge", 0.2791, 0.0175, 0.9958], ["Ge", 0.0737, 0.7147, 0.9876], ["Ge", 0.2428, 0.4874, 0.0051], ["Ge", 0.5278, 0.2426, 0.0007], ["Ge", 0.7257, 0.0128, 0.0029], ["Ge", 0.5407, 0.715, 0.9868], ["Ge", 0.7643, 0.5191, 0.9845], ["O", 0.8687, 0.6891, 0.5289], ["O", 0.1441, 0.9255, 0.8742], ["Ga", 0.4196, 0.6596, 0.9029], ["Ga", 0.969, 0.3351, 0.5601], ["O", 0.2191, 0.3093, 0.491], ["O", 0.5183, 0.0055, 0.6641], ["O", 0.8651, 0.3745, 0.9887], ["O", 0.5255, 0.2172, 0.6408], ["O", 0.0424, 0.2891, 0.9605], ["O", 0.0833, 0.9663, 0.6893], ["Ga", 0.2973, 0.9445, 0.8616], ["O", 0.9339, 0.8228, 0.642], ["Ga", 0.3767, 0.7131, 0.8233], ["Hf", 0.4079, 0.1429, 0.6822], ["Ga", 0.5854, 0.3597, 0.6268], ["O", 0.5354, 0.1739, 0.811], ["Ga", 0.0855, 0.5161, 0.6063], ["Ga", 0.7061, 0.337, 0.5484], ["O", 0.7585, 0.8536, 0.4756], ["O", 0.5434, 0.0042, 0.492], ["O", 0.3234, 0.0445, 0.6321], ["O", 0.4235, 0.0029, 0.8894], ["O", 0.2341, 0.3223, 0.902], ["Hf", 0.0733, 0.5995, 0.8211], ["O", 0.8902, 0.3269, 0.7951], ["O", 0.2119, 0.7612, 0.4947], ["O", 0.1202, 0.1074, 0.4612], ["O", 0.6732, 0.4923, 0.8473], ["Ga", 0.5211, 0.4578, 0.8419], ["O", 0.2843, 0.1088, 0.8431], ["Hf", 0.2901, 0.7035, 0.552], ["Ga", 0.0488, 0.8353, 0.6028], ["O", 0.8368, 0.4321, 0.5532], ["O", 0.1374, 0.4255, 0.8225], ["O", 0.9427, 0.176, 0.6574], ["O", 0.3854, 0.8562, 0.5629], ["Ga", 0.1388, 0.0898, 0.7242], ["Ga", 0.7845, 0.8294, 0.5292], ["O", 0.8022, 0.9631, 0.9618], ["O", 0.7839, 0.1462, 0.8504], ["O", 0.7453, 0.0798, 0.7686], ["O", 0.124, 0.5753, 0.8805], ["O", 0.5192, 0.449, 0.4925], ["Ga", 0.1315, 0.755, 0.8907], ["Ga", 0.2231, 0.3803, 0.7779], ["O", 0.1851, 0.4828, 0.7385], ["O", 0.3413, 0.2848, 0.7946], ["Ga", 0.8684, 0.8155, 0.8417], ["O", 0.7218, 0.7221, 0.6894], ["O", 0.5886, 0.4194, 0.5731], ["O", 0.155, 0.0117, 0.7758], ["O", 0.2885, 0.3619, 0.9764], ["O", 0.7751, 0.766, 0.7896], ["O", 0.3456, 0.3883, 0.565], ["O", 0.9655, 0.3588, 0.6175], ["O", 0.4659, 0.237, 0.9483], ["Ga", 0.7562, 0.8067, 0.737], ["O", 0.4461, 0.4529, 0.6412], ["O", 0.4126, 0.977, 0.9744], ["Ga", 0.742, 0.5057, 0.6999], ["Ga", 0.4805, 0.2721, 0.7639], ["O", 0.524, 0.4188, 0.7853], ["Ga", 0.5181, 0.922, 0.537], ["Ga", 0.792, 0.0472, 0.9131], ["Hf", 0.8818, 0.9994, 0.66], ["O", 0.9619, 0.1911, 0.5417], ["O", 0.3093, 0.0489, 0.7231], ["Ga", 0.1228, 0.4158, 0.879], ["O", 0.9389, 0.9337, 0.808], ["O", 0.2307, 0.6607, 0.7969], ["O", 0.0177, 0.7485, 0.847], ["O", 0.5302, 0.1529, 0.7285], ["Ga", 0.4641, 0.4878, 0.5423], ["O", 0.9749, 0.124, 0.7381], ["Ga", 0.4972, 0.0693, 0.9399], ["Ga", 0.5528, 0.9128, 0.8786], ["O", 0.6139, 0.1164, 0.985], ["Hf", 0.649, 0.0838, 0.6236], ["Ga", 0.0269, 0.5294, 0.7172], ["O", 0.638, 0.932, 0.8307], ["O", 0.9767, 0.5553, 0.7698], ["O", 0.9963, 0.3669, 0.7063], ["Ga", 0.5874, 0.7114, 0.5912], ["Hf", 0.0306, 0.7492, 0.5054], ["O", 0.6287, 0.02, 0.9103], ["Ga", 0.8904, 0.3342, 0.9326], ["O", 0.6216, 0.8984, 0.727], ["O", 0.171, 0.4138, 0.6404], ["O", 0.0091, 0.8807, 0.4698], ["Ga", 0.8435, 0.5841, 0.5697], ["O", 0.4853, 0.7623, 0.9406], ["Ga", 0.9794, 0.2769, 0.7525], ["O", 0.8841, 0.9406, 0.8832], ["Ga", 0.432, 0.4608, 0.6969], ["O", 0.4125, 0.5728, 0.8509], ["O", 0.4572, 0.3343, 0.8722], ["O", 0.5139, 0.7662, 0.8619], ["Ga", 0.1471, 0.8123, 0.6884], ["Ga", 0.6392, 0.7587, 0.8228], ["O", 0.6293, 0.6435, 0.4633], ["Ga", 0.6101, 0.8482, 0.673], ["Ga", 0.5614, 0.557, 0.7585], ["Ga", 0.3868, 0.3764, 0.9234], ["O", 0.3075, 0.5618, 0.5173], ["O", 0.9174, 0.9045, 0.5473], ["O", 0.4658, 0.6347, 0.5665], ["O", 0.5313, 0.6872, 0.7882], ["Ga", 0.9043, 0.2455, 0.8465], ["O", 0.0605, 0.7726, 0.9394], ["O", 0.2939, 0.7586, 0.8796], ["O", 0.7406, 0.1126, 0.6791], ["O", 0.7108, 0.2649, 0.5001], ["O", 0.0449, 0.0034, 0.6061], ["O", 0.0894, 0.4398, 0.5543], ["O", 0.9731, 0.349, 0.8832], ["O", 0.8186, 0.0585, 0.6036], ["Ga", 0.2893, 0.9283, 0.762], ["O", 0.264, 0.8055, 0.7274], ["O", 0.9609, 0.6122, 0.6073], ["O", 0.1486, 0.5807, 0.9768], ["O", 0.1152, 0.6605, 0.7018], ["O", 0.2093, 0.0974, 0.957], ["O", 0.3499, 0.8775, 0.8105], ["O", 0.1758, 0.1736, 0.6737], ["O", 0.7164, 0.2501, 0.5984], ["O", 0.5833, 0.5133, 0.7043], ["Ga", 0.7786, 0.5678, 0.8791], ["O", 0.4162, 0.5261, 0.9335], ["Ga", 0.1705, 0.0198, 0.6419], ["Ga", 0.832, 0.2808, 0.6394], ["O", 0.7335, 0.6488, 0.6059], ["Ga", 0.842, 0.4878, 0.795], ["O", 0.6555, 0.6244, 0.9698], ["O", 0.8861, 0.5677, 0.6859], ["Ga", 0.0112, 0.9928, 0.8557], ["O", 0.3976, 0.3124, 0.7125], ["O", 0.8625, 0.9171, 0.7189], ["Ga", 0.2491, 0.638, 0.7402], ["O", 0.7337, 0.5181, 0.757], ["O", 0.8331, 0.1933, 0.9258], ["O", 0.6371, 0.8155, 0.5506], ["O", 0.5387, 0.0151, 0.5826], ["O", 0.7245, 0.3876, 0.6596], ["O", 0.8047, 0.4893, 0.9294], ["O", 0.89, 0.397, 0.4665], ["Ga", 0.6545, 0.058, 0.7231], ["Ga", 0.8912, 0.0114, 0.7639], ["O", 0.0339, 0.1456, 0.8402], ["O", 0.5104, 0.7921, 0.6331], ["O", 0.0423, 0.5964, 0.4771], ["O", 0.7216, 0.9214, 0.6435], ["O", 0.2337, 0.5938, 0.5984], ["Ga", 0.1919, 0.2497, 0.9508], ["Ga", 0.1668, 0.1423, 0.8086], ["Ga", 0.0675, 0.2901, 0.66], ["Ga", 0.3095, 0.4555, 0.6141], ["Ga", 0.9348, 0.0557, 0.5661], ["Ga", 0.4056, 0.2111, 0.842], ["O", 0.1867, 0.8433, 0.6349], ["O", 0.1135, 0.7584, 0.5601], ["O", 0.9006, 0.5438, 0.8423], ["O", 0.3863, 0.8658, 0.4604], ["Ga", 0.2289, 0.4247, 0.5262], ["O", 0.137, 0.2454, 0.7654], ["Ga", 0.8462, 0.6894, 0.65], ["O", 0.3942, 0.5814, 0.7295], ["Ga", 0.4284, 0.9321, 0.6155], ["Ga", 0.6704, 0.0867, 0.8187], ["O", 0.7522, 0.7253, 0.8661]]}, "structure_after_r2scan": {"lattice_angstrom": [[11.592, 0.0, 0.0], [0.0, 11.592, 0.0], [0.0, 0.0, 32.959]], "sites_fractional": [["Ge", 0.0295, 0.9933, 0.4371], ["Ge", 0.196, 0.2265, 0.4436], ["Ge", 0.978, 0.4895, 0.4407], ["Ge", 0.2637, 0.773, 0.4443], ["Ge", 0.4802, 0.9667, 0.4443], ["Ge", 0.7739, 0.2888, 0.452], ["Ge", 0.539, 0.5182, 0.4466], ["Ge", 0.7117, 0.7472, 0.4381], ["Ge", 0.1062, 0.3678, 0.397], ["Sn", 0.3753, 0.1359, 0.4054], ["Ge", 0.143, 0.878, 0.3918], ["Sn", 0.368, 0.6085, 0.4043], ["Ge", 0.6408, 0.3843, 0.4002], ["Sn", 0.8617, 0.1172, 0.4064], ["Ge", 0.6053, 0.8718, 0.393], ["Sn", 0.8692, 0.6366, 0.3966], ["Ge", 0.9884, 0.2429, 0.3532], ["Ge", 0.2609, 0.0078, 0.3512], ["Ge", 0.0092, 0.7568, 0.3515], ["Ge", 0.2398, 0.488, 0.3538], ["Ge", 0.5091, 0.258, 0.3557], ["Ge", 0.7406, 0.9943, 0.3534], ["Ge", 0.4888, 0.7411, 0.352], ["Ge", 0.7498, 0.5003, 0.3506], ["Ge", 0.125, 0.125, 0.3092], ["Ge", 0.375, 0.375, 0.3092], ["Ge", 0.125, 0.625, 0.3092], ["Ge", 0.375, 0.875, 0.3092], ["Ge", 0.625, 0.125, 0.3092], ["Ge", 0.875, 0.375, 0.3092], ["Ge", 0.625, 0.625, 0.3092], ["Ge", 0.875, 0.875, 0.3092], ["Ge", 0.0041, 0.9959, 0.2667], ["Ge", 0.2459, 0.2541, 0.2667], ["Ge", 0.0041, 0.4959, 0.2667], ["Ge", 0.2459, 0.7541, 0.2667], ["Ge", 0.5041, 0.9959, 0.2667], ["Ge", 0.7459, 0.2541, 0.2667], ["Ge", 0.5041, 0.4959, 0.2667], ["Ge", 0.7459, 0.7541, 0.2667], ["Ge", 0.125, 0.375, 0.2213], ["Sn", 0.375, 0.125, 0.2213], ["Ge", 0.125, 0.875, 0.2213], ["Sn", 0.375, 0.625, 0.2213], ["Ge", 0.625, 0.375, 0.2213], ["Sn", 0.875, 0.125, 0.2213], ["Ge", 0.625, 0.875, 0.2213], ["Sn", 0.875, 0.625, 0.2213], ["Ge", 0.0041, 0.2541, 0.1759], ["Ge", 0.2459, 0.9959, 0.1759], ["Ge", 0.0041, 0.7541, 0.1759], ["Ge", 0.2459, 0.4959, 0.1759], ["Ge", 0.5041, 0.2541, 0.1759], ["Ge", 0.7459, 0.9959, 0.1759], ["Ge", 0.5041, 0.7541, 0.1759], ["Ge", 0.7459, 0.4959, 0.1759], ["Ge", 0.125, 0.125, 0.1333], ["Ge", 0.375, 0.375, 0.1333], ["Ge", 0.125, 0.625, 0.1333], ["Ge", 0.375, 0.875, 0.1333], ["Ge", 0.625, 0.125, 0.1333], ["Ge", 0.875, 0.375, 0.1333], ["Ge", 0.625, 0.625, 0.1333], ["Ge", 0.875, 0.875, 0.1333], ["Ge", 0.0153, 0.9835, 0.088], ["Ge", 0.239, 0.2604, 0.0946], ["Ge", 0.9899, 0.5111, 0.092], ["Ge", 0.257, 0.7492, 0.0875], ["Ge", 0.5041, 0.9925, 0.0897], ["Ge", 0.7458, 0.2567, 0.0894], ["Ge", 0.509, 0.4926, 0.088], ["Ge", 0.7479, 0.7553, 0.0858], ["Ge", 0.1139, 0.3845, 0.0548], ["Sn", 0.3737, 0.139, 0.0514], ["Ge", 0.1473, 0.868, 0.0378], ["Sn", 0.3897, 0.6213, 0.0386], ["Ge", 0.6371, 0.3861, 0.0381], ["Sn", 0.8746, 0.1152, 0.0481], ["Ge", 0.6179, 0.8693, 0.0395], ["Sn", 0.885, 0.636, 0.0348], ["Ge", 0.9744, 0.2842, 0.0119], ["Ge", 0.2723, 0.0139, 0.9989], ["Ge", 0.0664, 0.7112, 0.9898], ["Ge", 0.2355, 0.4846, 0.0071], ["Ge", 0.5174, 0.2358, 0.0012], ["Ge", 0.7243, 0.0185, 0.0016], ["Ge", 0.5354, 0.7244, 0.9862], ["Ge", 0.7487, 0.5155, 0.9858], ["O", 0.86, 0.6715, 0.5287], ["O", 0.1301, 0.904, 0.8732], ["Ga", 0.4097, 0.6444, 0.9013], ["Ga", 0.9539, 0.3168, 0.5595], ["O", 0.2182, 0.2977, 0.4893], ["O", 0.5013, 0.9851, 0.6638], ["O", 0.8536, 0.3591, 0.9889], ["O", 0.508, 0.197, 0.6406], ["O", 0.0344, 0.2814, 0.9612], ["O", 0.0643, 0.9473, 0.6908], ["Ga", 0.2829, 0.9289, 0.8615], ["O", 0.9182, 0.8017, 0.6429], ["Ga", 0.3514, 0.6921, 0.8237], ["Hf", 0.3906, 0.122, 0.6822], ["Ga", 0.5678, 0.3388, 0.6256], ["O", 0.5132, 0.1521, 0.8112], ["Ga", 0.0726, 0.4973, 0.6059], ["Ga", 0.6899, 0.3207, 0.5467], ["O", 0.7572, 0.8425, 0.4763], ["O", 0.5392, 0.9921, 0.493], ["O", 0.3055, 0.0227, 0.6329], ["O", 0.4067, 0.9797, 0.8914], ["O", 0.227, 0.3128, 0.9027], ["Hf", 0.0493, 0.5821, 0.8216], ["O", 0.8671, 0.3032, 0.7998], ["O", 0.2048, 0.7503, 0.4949], ["O", 0.1203, 0.0998, 0.4603], ["O", 0.6571, 0.4712, 0.8468], ["Ga", 0.5038, 0.439, 0.8403], ["O", 0.2653, 0.0931, 0.8445], ["Hf", 0.277, 0.6868, 0.5515], ["Ga", 0.0293, 0.8169, 0.6019], ["O", 0.8219, 0.4136, 0.5535], ["O", 0.1256, 0.4141, 0.8232], ["O", 0.9211, 0.1577, 0.6585], ["O", 0.373, 0.838, 0.5624], ["Ga", 0.1176, 0.0713, 0.7256], ["Ga", 0.7742, 0.8096, 0.5293], ["O", 0.8056, 0.9874, 0.9593], ["O", 0.7593, 0.1095, 0.8502], ["O", 0.7201, 0.0516, 0.7697], ["O", 0.1069, 0.5634, 0.8809], ["O", 0.5196, 0.4425, 0.4924], ["Ga", 0.1163, 0.735, 0.8917], ["Ga", 0.2035, 0.3619, 0.7782], ["O", 0.1646, 0.4629, 0.7387], ["O", 0.3233, 0.2683, 0.7947], ["Ga", 0.8469, 0.7963, 0.842], ["O", 0.7073, 0.7015, 0.6887], ["O", 0.5716, 0.399, 0.5723], ["O", 0.1374, 0.9947, 0.7772], ["O", 0.2806, 0.3616, 0.9765], ["O", 0.7529, 0.7508, 0.7897], ["O", 0.3313, 0.3719, 0.5638], ["O", 0.9487, 0.3385, 0.6174], ["O", 0.4523, 0.2272, 0.9491], ["Ga", 0.7379, 0.7864, 0.7364], ["O", 0.4287, 0.4293, 0.6412], ["O", 0.4032, 0.9674, 0.9763], ["Ga", 0.7231, 0.4854, 0.7], ["Ga", 0.4614, 0.2509, 0.7637], ["O", 0.5082, 0.3979, 0.7842], ["Ga", 0.5058, 0.905, 0.5361], ["Ga", 0.7721, 0.0392, 0.907], ["Hf", 0.8641, 0.9795, 0.6602], ["O", 0.9511, 0.1715, 0.5426], ["O", 0.2903, 0.0293, 0.7234], ["Ga", 0.1146, 0.4043, 0.8794], ["O", 0.9221, 0.9107, 0.8073], ["O", 0.207, 0.6442, 0.7966], ["O", 0.9969, 0.7303, 0.8485], ["O", 0.5106, 0.1292, 0.729], ["Ga", 0.4497, 0.4716, 0.5406], ["O", 0.9536, 0.1057, 0.7403], ["Ga", 0.4824, 0.059, 0.9403], ["Ga", 0.5327, 0.8772, 0.8879], ["O", 0.6065, 0.1151, 0.9847], ["Hf", 0.6329, 0.0652, 0.6232], ["Ga", 0.0063, 0.5076, 0.7182], ["O", 0.6103, 0.9068, 0.8357], ["O", 0.9546, 0.5305, 0.7708], ["O", 0.9773, 0.3443, 0.7086], ["Ga", 0.5745, 0.693, 0.59], ["Hf", 0.0225, 0.7395, 0.5046], ["O", 0.6121, 0.9973, 0.9139], ["Ga", 0.8853, 0.3327, 0.9331], ["O", 0.6025, 0.8749, 0.726], ["O", 0.1548, 0.3926, 0.6401], ["O", 0.0064, 0.877, 0.4717], ["Ga", 0.8319, 0.5662, 0.5687], ["O", 0.4859, 0.7622, 0.9366], ["Ga", 0.9564, 0.2578, 0.7561], ["O", 0.8657, 0.9186, 0.883], ["Ga", 0.4147, 0.4408, 0.6967], ["O", 0.3908, 0.5491, 0.8492], ["O", 0.4447, 0.3166, 0.8721], ["O", 0.492, 0.7401, 0.8615], ["Ga", 0.1248, 0.7918, 0.6888], ["Ga", 0.6159, 0.744, 0.8223], ["O", 0.6258, 0.6386, 0.4627], ["Ga", 0.5947, 0.8266, 0.6719], ["Ga", 0.5429, 0.5386, 0.7582], ["Ga", 0.3789, 0.3664, 0.9232], ["O", 0.2957, 0.5459, 0.5166], ["O", 0.9077, 0.8828, 0.55], ["O", 0.4522, 0.6161, 0.5665], ["O", 0.5117, 0.6684, 0.7875], ["Ga", 0.8804, 0.2214, 0.8552], ["O", 0.0542, 0.7666, 0.9411], ["O", 0.2789, 0.7366, 0.8804], ["O", 0.7202, 0.0905, 0.6795], ["O", 0.7066, 0.251, 0.4985], ["O", 0.0265, 0.9854, 0.6083], ["O", 0.0757, 0.4198, 0.5543], ["O", 0.9676, 0.3431, 0.884], ["O", 0.802, 0.04, 0.6034], ["Ga", 0.2698, 0.9092, 0.7621], ["O", 0.2423, 0.7862, 0.7278], ["O", 0.947, 0.5922, 0.6075], ["O", 0.1454, 0.5801, 0.9785], ["O", 0.093, 0.641, 0.703], ["O", 0.2022, 0.0945, 0.9604], ["O", 0.33, 0.8581, 0.8107], ["O", 0.1551, 0.1539, 0.6751], ["O", 0.6989, 0.2316, 0.5978], ["O", 0.5645, 0.4994, 0.7036], ["Ga", 0.7578, 0.5522, 0.8794], ["O", 0.4201, 0.5146, 0.9322], ["Ga", 0.1528, 0.9987, 0.6434], ["Ga", 0.8142, 0.2637, 0.6384], ["O", 0.7204, 0.6294, 0.605], ["Ga", 0.8178, 0.4626, 0.7972], ["O", 0.648, 0.628, 0.9713], ["O", 0.8681, 0.545, 0.6858], ["Ga", 0.9945, 0.9661, 0.8554], ["O", 0.3816, 0.2912, 0.7122], ["O", 0.843, 0.8988, 0.7191], ["Ga", 0.2285, 0.6181, 0.7402], ["O", 0.715, 0.496, 0.757], ["O", 0.8285, 0.1974, 0.9115], ["O", 0.6253, 0.798, 0.5503], ["O", 0.5226, 0.9965, 0.5825], ["O", 0.705, 0.3677, 0.6597], ["O", 0.7884, 0.4806, 0.9304], ["O", 0.8901, 0.3842, 0.4669], ["Ga", 0.6344, 0.0345, 0.7227], ["Ga", 0.8691, 0.9915, 0.7648], ["O", 0.0105, 0.1227, 0.843], ["O", 0.4964, 0.7729, 0.6318], ["O", 0.0374, 0.5852, 0.4779], ["O", 0.7059, 0.9012, 0.6428], ["O", 0.2197, 0.5739, 0.5982], ["Ga", 0.1854, 0.2459, 0.9526], ["Ga", 0.1429, 0.1229, 0.8113], ["Ga", 0.0474, 0.271, 0.661], ["Ga", 0.2938, 0.4344, 0.6131], ["Ga", 0.921, 0.0372, 0.5669], ["Ga", 0.3858, 0.1962, 0.8421], ["O", 0.1657, 0.8237, 0.6357], ["O", 0.1018, 0.741, 0.5602], ["O", 0.879, 0.5293, 0.8427], ["O", 0.3823, 0.8575, 0.4618], ["Ga", 0.2144, 0.4103, 0.5251], ["O", 0.1144, 0.2274, 0.7688], ["Ga", 0.8316, 0.667, 0.6496], ["O", 0.3729, 0.5585, 0.73], ["Ga", 0.4131, 0.9135, 0.6148], ["Ga", 0.6414, 0.0563, 0.8192], ["O", 0.7291, 0.7077, 0.8662]]}, "definitions": "The barrier for holes is the channel's valence edge less the insulator's, and that for electrons is the insulator's conduction edge less the channel's. By our own rule, the glass's valence edge passes over one filled level for every 20 anions, which in oxides usually puts it 0.2 to 0.7 eV under the highest, and with nitrogen can put it further. Its conduction edge passes over up to as many empty levels that are spread over fewer than ten atoms.", "notes_on_the_results": {"caveats": ["The channel has next to no gap in this calculation, and any that the real one has would lower the barrier for electrons."]}, "run_times": ["r²SCAN and HSE06 on the channel's crystal in our DFT code (8 atoms): 55 s on 16 vCPUs (Intel Xeon).", "melt, quench and vibrations of the glass with PET-MAD, 6 runs (120 atoms): 2,593 to 2,874 s each on 4 vCPUs (AMD EPYC).", "r²SCAN relaxation of the glass in our DFT code, 6 runs (120 atoms): 208 to 909 s each on 16 vCPUs (AMD EPYC, Intel Xeon).", "levels of the glass in our DFT code, once with HSE06 and twice with dielectric-dependent PBE0, 6 runs (120 atoms): 415 to 1,217 s each on 16 vCPUs (AMD EPYC, Intel Xeon).", "melt and quench of the insulator on the channel with PET-MAD, 10 runs (257 atoms): 720 to 2,070 s each on 16 vCPUs (AMD EPYC, Intel Xeon).", "r²SCAN relaxation of the stack in our DFT code, 10 runs (257 atoms): 458 to 1,048 s each on 16 vCPUs (AMD EPYC, Intel Xeon)."]}